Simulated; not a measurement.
{"formula": "HfP2", "space_group": "Pnma", "property": "surface energy and work function", "of": {"face": "(1 0 0)", "termination": "P, with P at 0.10 Å and Hf at 0.82 Å beneath it as cut"}, "method": {"name": "r²SCAN on a slab", "program": "dft", "known_error": "In our r²SCAN tests, work functions were 0.2 eV too low on average and up to 0.7 (37 faces of 16 crystals), and five elements' mean surface energies within 21% of measurement; compounds' are untested."}, "notes": ["The surface stress is rough: in our test on one face of a metal, it went from 0.8 to 1.9 N/m with the mesh and the thickness.", "The cut breaks 19.7 Hf–P (2.69 to 2.73 Å) and 6.6 P–P (2.35 Å) bonds per nm², for the two new faces together.", "The slab is bare and stoichiometric. A learned potential (PET-OMat) chose its cut and starting positions, from which r²SCAN relaxed it. A reconstruction may have been missed, and no other thickness was tried.", "The values leave out spin–orbit coupling.", "The remaining notes are on the crystal's structure and ground state.", "A real form can lie above another if it is made at high pressure or temperature. DFT can also misrank two forms, as r²SCAN puts rutile above anatase, and hcp Co above bcc."], "caution": "Some of these results are doubtful; see the notes after them.", "values": {"surface_energy_J_per_m2": 1.4, "work_function_eV": 4.31, "tensile_surface_stress_averaged_over_directions_N_per_m": 0.8, "outer_atoms_move_out_from_slab_middle_A": {"P": -0.17}}, "structure": {"cell": {"a": 6.474, "b": 3.506, "c": 8.672}, "sites": [["Hf", "4c", 0.2207, 0.25, 0.1634], ["P", "4c", 0.0932, 0.25, 0.8558], ["P", "4c", 0.1088, 0.25, 0.4607]], "relaxed_in": "r²SCAN", "starting_structure": "a calculated one from the Materials Project", "slab": {"atoms": 24, "thickness_A": 12.9, "surface_cell": {"a": 3.51, "b": 8.67, "gamma": 90.0}}}, "ground_state": {"method": "r²SCAN", "program": "dft", "energy_above_hull_meV_per_atom": 6, "magnetic_order": "none"}, "notes_on_the_results": {"notes": ["Relaxing moves P atoms by up to 1.8 Å, so the values are of a face that has rearranged, and may no longer end as it was cut.", "The remaining notes are on the crystal's structure and ground state.", "The crystal lies 6 meV per atom above another structure of this formula, one from Alexandria in space group I4/mcm."]}, "run_times": {"this_property": ["The learned potential PET-OMat, first guess at the structure, which DFT may not use (12 atoms): 8 s on 4 vCPUs (Intel Xeon).", "The learned potential PET-OMat, screening and relaxations of candidate slabs, 3 runs (at most 112 atoms): from 67 s (1 face) to 5.2 min (14 faces) on 16 vCPUs (AMD EPYC), summing to 7.5 min.", "r²SCAN relaxation in a fixed cell, 3 runs (cell with vacuum): from 71 s (24 atoms, 55 k-points, 8 steps) to 1.8 min (60 atoms, 20 k-points, 6 steps) on 16 vCPUs (AMD EPYC), summing to 4.5 min.", "r²SCAN single point, 6 runs: from 23 s (12 atoms, 1,232 k-points) to 75 s (60 atoms, 42 k-points, cell with vacuum) on 16 vCPUs (AMD EPYC), summing to 4.6 min.", "Together these used 4.4 vCPU-hours.", "These runs were for 3 cuts of its faces together."]}}